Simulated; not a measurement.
{"material": "amorphous SiO₂/largely crystalline HfO₂ with an oxide layer of 75% Mo and 25% Ti", "family": "dipole layers between amorphous silica and largely crystalline hafnia", "design": {"dopant": "Mo", "codopant": "Ti", "share": 25}, "added_cations_1e14_per_cm2": {"Mo": 5.44, "Ti": 1.81}, "method": "Learned potentials made this structure. NEP89 quenched the two films, and PET-MAD relaxed them, and then, with every mass set to 25 u, melted the middle of the stack at 5000 K, held it at 3200 K for 4.5 ps, cooled it to 1400 K in 9 ps and then to 100 K, and relaxed it. r²SCAN at 500 eV (PAW, Γ point, dipole correction) then relaxed it for up to 12 steps, towards 0.12 eV/Å. Atoms tagged 0 stayed where the potentials put them, and those tagged 2 moved as one body. The undoped stacks' and crystalline oxides' values were calculated beforehand in the DFT code, with the same PAW files. A threshold shift is the vacuum step of a blank, which is the same stack with a layer of HfO₂, less this stack's.", "check_against_measurements": "This method missed its check: for six elements, differences between mean shifts were 0.32 V off, where 0.25 was allowed and predicting no change gives 0.44. That supports a large change's direction, and not its size. The other quantities are unchecked. No measured shift was compared for Mo. Measured with Ti alone, in other stacks: about +0.25 V for 1 nm of its oxide (Maeng et al., Applied Physics Letters 96, 082905, 2010).", "limits": "There is no silicon channel, gate metal or fixed charge, and the layer was put at the interface by hand. The potentials have no explicit long-range electrostatics. PET-MAD's energies favour large dipoles more than r²SCAN's do, so it probably exaggerates differences between layers. The slab's free faces can set its gap. The melt's height is fixed by an assumed volume for each oxide, which the added thickness mostly repeats.", "note": "This is one small glass. Its step scatters from glass to glass by 0.6 to 1.2 V, depending on the layer, so only the mean of many is a prediction. A state's shares are as the DFT code divides it among the atoms, and another division would give other shares.", "zero_of_the_shifts": "The blank only adds HfO₂ to HfO₂, which should shift nothing, yet its vacuum step lies 0.26 ± 0.05 V from that of the stack with no layer, for an unknown cause. So the zero of these shifts is unsure by about that much, and those from the blank were mostly more negative than the measured ones.", "threshold_shift_of_all_cells_V": {"mean": -0.298, "standard_error": 0.073, "cells": 119, "mean_from_the_stack_with_no_layer": -0.015}, "r2SCAN": {"vacuum_step_hafnia_less_silica_eV": 0.041, "slab_gap_eV": 1.409, "highest_filled_state_shares": {"O": 0.95, "Si": 0.0, "Hf": 0.05, "Mo": 0.0, "Ti": 0.0}, "lowest_empty_state_shares": {"O": 0.38, "Si": 0.0, "Hf": 0.04, "Mo": 0.58, "Ti": 0.0}, "threshold_shift_V": -1.832, "largest_force_left_eV_per_angstrom": 0.045, "dopants": {"Mo": {"effective_coordination_number": 4.06, "oxygen_bond_angstrom": 1.792, "share_of_its_oxygens_on_Si": 0.04, "share_of_its_oxygens_on_Hf": 0.62}, "Ti": {"effective_coordination_number": 4.01, "oxygen_bond_angstrom": 1.839, "share_of_its_oxygens_on_Si": 0.5, "share_of_its_oxygens_on_Hf": 0.25}}, "Si_O_Si_bridges": 45, "oxygens_on_one_Si": 6, "O_O_bonds": 0}, "structure_from_the_learned_potentials": {"cell_angstrom": [10.5, 10.5, 30.0], "elements": "O O Si O Si O Si O O O O Si O Si O O Si O O O O O O Si O O O O Si O O O Si Si Si O O Si O O Si O Si O O Si Si O O Si O Si Si O Si Si O O O O O O O O O O O Si O O Si Si Hf O O Hf O Hf Hf O O O O O O Hf O Hf O O O O O Hf Hf O Hf Hf O O Hf Hf O O Hf Hf Hf O O Hf O Hf O O O O O O Hf Hf O O O Hf O Hf O O O O O O O O O O O O Hf O O O Hf Hf O O O O O O O O O Mo O O Mo O O O Ti Mo Mo O Mo O O O Ti O Mo O O O", "tags": "111000110001001010101111110011110111101001001100010100001011100110110101222222112212222211212222122111211211212111222212121211211121111121121121111111111111111111111111111111", "positions_angstrom": [[7.522, 2.876, 10.056], [3.474, 5.403, 9.766], [0.47, 6.186, 10.669], [10.055, 2.446, 8.807], [4.059, 4.326, 5.857], [10.076, 6.903, 7.649], [3.24, 6.154, 11.171], [7.959, 1.598, 12.297], [9.13, 8.247, 5.77], [6.52, 6.773, 7.612], [8.006, 0.011, 5.702], [4.345, 8.748, 10.36], [5.602, 4.932, 5.791], [1.937, 6.441, 5.549], [1.067, 7.278, 9.602], [5.473, 0.71, 6.44], [6.074, 5.532, 11.914], [7.048, 4.171, 7.844], [7.026, 6.829, 11.927], [9.766, 10.467, 7.555], [8.832, 0.541, 10.062], [5.584, 7.958, 9.74], [3.801, 9.637, 9.112], [2.995, 0.534, 9.162], [4.897, 3.261, 9.148], [9.696, 6.827, 11.431], [3.003, 5.303, 5.011], [2.064, 6.485, 7.175], [7.986, 9.183, 13.741], [6.506, 4.679, 13.217], [2.099, 3.275, 9.241], [4.476, 5.779, 12.144], [3.913, 1.186, 6.284], [8.27, 7.595, 11.25], [6.438, 3.812, 9.319], [4.639, 9.691, 11.658], [1.72, 5.862, 11.677], [9.46, 9.825, 6.065], [6.304, 5.012, 10.394], [7.665, 1.368, 7.897], [1.809, 9.397, 5.807], [8.088, 7.838, 9.649], [6.841, 5.403, 6.789], [6.835, 9.361, 7.816], [8.262, 8.95, 12.158], [0.545, 3.253, 9.791], [6.793, 7.977, 8.671], [0.389, 10.054, 5.281], [3.007, 0.001, 5.574], [4.941, 0.759, 11.428], [3.948, 2.685, 5.565], [3.482, 4.067, 8.878], [1.074, 7.456, 8.01], [0.328, 6.162, 5.244], [9.141, 1.09, 8.571], [9.542, 6.713, 6.122], [2.592, 2.023, 12.741], [3.537, 4.511, 7.338], [3.618, 1.282, 10.57], [6.22, 0.733, 10.444], [0.046, 4.788, 9.96], [3.166, 1.264, 7.729], [1.465, 8.93, 7.37], [0.468, 2.442, 11.204], [3.27, 7.737, 10.931], [2.218, 7.992, 5.045], [7.088, 7.998, 14.488], [7.656, 1.423, 10.733], [8.254, 5.712, 6.009], [1.509, 0.36, 9.751], [6.946, 0.243, 6.946], [6.866, 1.444, 13.487], [9.781, 8.832, 24.551], [2.777, 2.335, 22.983], [8.026, 4.739, 24.978], [8.03, 0.924, 23.463], [9.776, 2.337, 22.98], [4.528, 0.924, 23.466], [2.936, 10.03, 17.056], [8.49, 3.695, 20.938], [2.778, 7.582, 22.966], [1.029, 9.976, 24.983], [6.095, 3.798, 19.679], [8.032, 9.981, 24.984], [9.78, 5.055, 23.163], [6.28, 8.833, 24.555], [6.278, 10.309, 23.174], [1.031, 6.17, 23.446], [5.031, 6.54, 18.774], [7.497, 6.324, 18.818], [4.526, 9.98, 24.989], [2.354, 8.981, 20.559], [9.784, 7.583, 22.963], [2.78, 3.588, 24.564], [6.279, 3.591, 24.559], [8.027, 2.295, 24.935], [0.817, 9.218, 14.468], [9.778, 3.589, 24.562], [9.781, 10.309, 23.168], [7.231, 2.488, 14.633], [3.426, 6.386, 17.39], [6.349, 2.107, 20.755], [4.53, 2.293, 24.939], [4.448, 6.445, 21.319], [6.238, 7.032, 20.623], [1.029, 0.924, 23.462], [9.639, 5.315, 20.85], [0.283, 3.833, 19.897], [1.029, 7.534, 24.922], [2.8, 0.406, 20.4], [1.03, 4.733, 24.98], [5.973, 9.89, 18.502], [10.063, 4.583, 16.578], [9.953, 6.247, 19.02], [6.279, 5.056, 23.158], [8.032, 7.54, 24.917], [6.274, 2.335, 22.979], [2.781, 5.053, 23.166], [2.603, 7.111, 20.823], [8.03, 6.173, 23.444], [6.412, 8.847, 20.107], [4.531, 4.737, 24.98], [7.988, 6.358, 21.334], [2.779, 8.831, 24.554], [0.955, 6.16, 21.379], [6.151, 4.945, 18.133], [1.025, 2.29, 24.936], [7.4, 8.609, 17.538], [6.518, 1.131, 19.024], [4.259, 4.326, 17.465], [6.281, 7.586, 22.965], [9.348, 7.097, 16.472], [1.783, 5.627, 16.518], [9.787, 1.288, 19.027], [1.604, 3.035, 17.593], [8.061, 1.15, 21.316], [4.533, 7.539, 24.917], [4.265, 8.324, 14.053], [0.72, 4.85, 18.17], [2.779, 10.307, 23.17], [3.083, 2.957, 15.454], [1.078, 1.109, 21.262], [4.53, 6.172, 23.445], [9.805, 2.16, 20.85], [9.106, 5.2, 14.292], [4.62, 1.003, 21.265], [3.403, 2.369, 19.42], [9.401, 9.338, 14.452], [5.37, 1.558, 12.777], [9.081, 0.374, 16.741], [6.984, 10.425, 14.024], [4.087, 1.323, 17.035], [4.032, 9.95, 18.832], [8.725, 7.496, 17.988], [7.028, 4.648, 16.36], [5.121, 6.568, 16.03], [5.41, 8.149, 15.267], [1.071, 10.229, 12.706], [0.528, 1.787, 14.847], [1.697, 0.38, 18.462], [1.534, 1.007, 11.518], [2.195, 1.824, 14.486], [3.334, 2.758, 17.724], [5.204, 9.527, 16.44], [10.251, 0.003, 17.883], [0.877, 9.703, 16.464], [3.002, 8.121, 16.711], [2.687, 0.094, 14.986], [7.52, 4.297, 14.684], [2.28, 6.086, 19.029], [0.281, 5.49, 15.069], [0.802, 7.214, 14.491], [9.753, 8.918, 18.717], [1.18, 4.426, 14.14]]}, "structure_after_r2SCAN": {"cell_angstrom": [10.5, 10.5, 30.0], "elements": "O O Si O Si O Si O O O O Si O Si O O Si O O O O O O Si O O O O Si O O O Si Si Si O O Si O O Si O Si O O Si Si O O Si O Si Si O Si Si O O O O O O O O O O O Si O O Si Si Hf O O Hf O Hf Hf O O O O O O Hf O Hf O O O O O Hf Hf O Hf Hf O O Hf Hf O O Hf Hf Hf O O Hf O Hf O O O O O O Hf Hf O O O Hf O Hf O O O O O O O O O O O O Hf O O O Hf Hf O O O O O O O O O Mo O O Mo O O O Ti Mo Mo O Mo O O O Ti O Mo O O O", "tags": "111000110001001010101111110011110111101001001100010100001011100110110101222222112212222211212222122111211211212111222212121211211121111121121121111111111111111111111111111111", "positions_angstrom": [[7.525, 2.888, 10.06], [3.466, 5.432, 9.75], [0.462, 6.189, 10.651], [10.055, 2.446, 8.807], [4.059, 4.326, 5.857], [10.076, 6.903, 7.649], [3.234, 6.148, 11.177], [7.972, 1.613, 12.308], [9.13, 8.247, 5.77], [6.52, 6.773, 7.612], [8.006, 0.011, 5.702], [4.334, 8.741, 10.361], [5.602, 4.932, 5.791], [1.937, 6.441, 5.549], [1.062, 7.302, 9.603], [5.473, 0.71, 6.44], [6.08, 5.555, 11.928], [7.048, 4.171, 7.844], [6.986, 6.889, 11.946], [9.766, 10.467, 7.555], [8.838, 0.553, 10.065], [5.551, 7.95, 9.703], [3.755, 9.631, 9.128], [2.995, 0.551, 9.176], [4.902, 3.289, 9.165], [9.67, 6.792, 11.413], [3.003, 5.303, 5.011], [2.064, 6.485, 7.175], [8.102, 9.246, 13.79], [6.554, 4.695, 13.205], [2.11, 3.276, 9.246], [4.471, 5.749, 12.139], [3.913, 1.186, 6.284], [8.267, 7.608, 11.278], [6.446, 3.836, 9.332], [4.664, 9.684, 11.647], [1.707, 5.849, 11.658], [9.46, 9.825, 6.065], [6.334, 5.042, 10.403], [7.665, 1.368, 7.897], [1.809, 9.397, 5.807], [8.068, 7.867, 9.676], [6.841, 5.403, 6.789], [6.835, 9.361, 7.816], [8.335, 8.944, 12.207], [0.544, 3.271, 9.78], [6.793, 7.977, 8.671], [0.389, 10.054, 5.281], [3.007, 0.001, 5.574], [4.967, 0.751, 11.437], [3.948, 2.685, 5.565], [3.485, 4.084, 8.885], [1.074, 7.456, 8.01], [0.328, 6.162, 5.244], [9.141, 1.09, 8.571], [9.542, 6.713, 6.122], [2.65, 2.196, 12.698], [3.537, 4.511, 7.338], [3.655, 1.286, 10.571], [6.245, 0.737, 10.457], [0.055, 4.813, 9.89], [3.166, 1.264, 7.729], [1.465, 8.93, 7.37], [0.459, 2.515, 11.216], [3.27, 7.735, 10.968], [2.218, 7.992, 5.045], [7.303, 8.065, 14.632], [7.674, 1.44, 10.745], [8.254, 5.712, 6.009], [1.512, 0.44, 9.774], [6.946, 0.243, 6.946], [6.885, 1.457, 13.505], [9.798, 8.989, 24.6], [2.794, 2.491, 23.032], [8.043, 4.895, 25.027], [8.047, 1.081, 23.512], [9.792, 2.494, 23.029], [4.545, 1.081, 23.515], [3.068, 10.203, 17.075], [8.46, 3.806, 20.984], [2.795, 7.739, 23.015], [1.046, 10.133, 25.032], [6.144, 4.045, 19.664], [8.049, 10.138, 25.033], [9.796, 5.212, 23.212], [6.297, 8.99, 24.604], [6.295, 10.466, 23.223], [1.048, 6.327, 23.495], [5.029, 6.705, 18.843], [7.489, 6.569, 18.797], [4.543, 10.137, 25.038], [2.464, 9.165, 20.578], [9.801, 7.74, 23.012], [2.797, 3.745, 24.613], [6.296, 3.748, 24.608], [8.044, 2.452, 24.984], [0.929, 9.351, 14.529], [9.794, 3.746, 24.611], [9.798, 10.466, 23.217], [7.239, 2.504, 14.647], [3.464, 6.57, 17.447], [6.452, 2.38, 20.823], [4.548, 2.45, 24.988], [4.456, 6.604, 21.375], [6.24, 7.186, 20.67], [1.046, 1.08, 23.511], [9.642, 5.446, 20.921], [0.264, 3.967, 19.934], [1.046, 7.691, 24.971], [2.886, 0.61, 20.462], [1.046, 4.889, 25.029], [6.064, 10.114, 18.598], [10.112, 4.74, 16.654], [9.933, 6.377, 19.074], [6.296, 5.213, 23.207], [8.049, 7.697, 24.966], [6.291, 2.492, 23.028], [2.798, 5.21, 23.215], [2.62, 7.289, 20.895], [8.047, 6.33, 23.493], [6.414, 9.009, 20.168], [4.548, 4.894, 25.029], [7.993, 6.489, 21.355], [2.796, 8.988, 24.603], [0.964, 6.314, 21.416], [6.19, 5.152, 18.106], [1.042, 2.446, 24.985], [7.544, 8.905, 17.616], [6.578, 1.362, 19.11], [4.286, 4.53, 17.47], [6.298, 7.743, 23.014], [9.346, 7.229, 16.51], [1.794, 5.851, 16.559], [9.801, 1.314, 19.136], [1.656, 3.235, 17.606], [8.092, 1.295, 21.371], [4.55, 7.696, 24.966], [4.511, 8.406, 14.143], [0.762, 5.029, 18.246], [2.796, 10.464, 23.219], [3.156, 3.128, 15.422], [1.124, 1.268, 21.301], [4.547, 6.329, 23.494], [9.835, 2.28, 20.913], [9.148, 5.249, 14.349], [4.669, 1.213, 21.31], [3.462, 2.566, 19.435], [9.521, 9.556, 14.436], [5.383, 1.54, 12.795], [9.32, 0.595, 16.728], [7.014, 10.431, 14.03], [4.156, 1.525, 17.037], [4.104, 10.182, 18.86], [8.789, 7.684, 18.037], [7.067, 4.693, 16.347], [5.327, 6.754, 16.221], [5.616, 8.308, 15.399], [1.208, 10.351, 12.744], [0.646, 1.92, 14.834], [1.78, 0.606, 18.45], [1.583, 1.118, 11.54], [2.308, 1.964, 14.461], [3.387, 2.946, 17.74], [5.338, 9.727, 16.516], [10.401, 0.158, 17.931], [1.028, 9.806, 16.494], [3.162, 8.297, 16.684], [2.818, 0.252, 14.99], [7.57, 4.322, 14.694], [2.296, 6.289, 19.065], [0.317, 5.628, 15.137], [0.801, 7.353, 14.519], [9.941, 9.033, 18.722], [1.234, 4.574, 14.214]]}, "run_times": ["melt and quench of 2 cells with the learned potential PET-MAD, 64 runs (174 atoms): 2,381 to 6,620 s each on 4 vCPUs (AMD EPYC, Intel Xeon).", "r²SCAN relaxation, 127 runs (174 atoms): 99 to 1,526 s each on 16 vCPUs (AMD EPYC, Intel Xeon).", "HSE06 single point, 4 runs (174 atoms): 614 to 946 s each on 16 vCPUs (AMD EPYC, Intel Xeon)."]}